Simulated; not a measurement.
{"formula": "Rb2Pa(IO3)6", "space_group": "R-3", "property": "effective masses", "method": {"name": "r²SCAN without spin–orbit coupling or phonons, as the bare bands' conductivity masses, averaged over each edge's carriers at 300 K", "program": "The DFT code and BoltzTraP2 26.3.1", "known_error": "We have no test on magnets or on bands as narrow as its holes', whose masses depend strongly on the functional, and whose real carriers often hop as small polarons."}, "notes": ["A carrier's mass is the harmonic mean over directions.", "The distance to the next band is the least at one k-point, among the states within 0.1 eV of the edge.", "A density-of-states mass is that of one band with both spins which would hold as many carriers.", "The moments are held in their order, which a real crystal may have lost at 300 K. Another order, even of nearly the same energy, can halve or double a heavy mass.", "Values are capped at 50 mₑ. A heavier mass is only rough, and the interpolation's noise can make it far too light.", "In reality an actinide's 5f bands are much changed by spin–orbit coupling and by correlation, which are left out, so the figures for any edge that is made of them are only a rough guide.", "Coordinates of k are in the reciprocal axes of the conventional cell.", "The remaining notes are on the crystal's structure and ground state.", "Few compounds of Pa have been made, so a missing competing phase is likelier than usual.", "A partly filled 5f shell has several states in r²SCAN, and a calculation can end in one that is up to 0.1 eV per atom above the lowest, with another gap and another ranking of the magnetic orders.", "r²SCAN puts the filled 5f levels of protactinium too high and the empty ones too low, so the real gap may be much wider than r²SCAN's, as it was by 1.5 to 2 eV in our tests of three dioxides.", "The ground state's two gaps alone don't show whether spin–orbit coupling has inverted the bands.", "With spin–orbit coupling a gap in r²SCAN is usually too narrow, unless the bands are inverted, so it needn't be nearer the real one than the gap without.", "r²SCAN can choose the wrong magnetic order, or give one to a crystal that really has none."], "caution": "Some of these results are doubtful; see the notes after them.", "values": {"electron_mass_mₑ": 1.3, "electron_masses_by_direction_mₑ": {"in the ab plane": 1.3, "along c": 1.3}, "electron_density_of_states_mass_mₑ": 1.1, "effective_density_of_conduction_states_at_300_K_per_cm3": 2.9e+19, "conduction_bottom_at": "zone-boundary point k = (0, 1, 0.5)", "distance_to_the_next_conduction_band_of_its_spin_eV": 0.25, "distance_to_the_conduction_bottom_of_the_other_spin_eV": 0.01, "hole_mass_mₑ": "over 50", "hole_masses_by_direction_mₑ": {"in the ab plane": "over 50", "along c": "over 50"}, "hole_density_of_states_mass_mₑ": 15, "effective_density_of_valence_states_at_300_K_per_cm3": 1.5e+21, "valence_top_at": "Γ", "distance_to_the_next_valence_band_of_its_spin_eV": "over 3", "distance_to_the_valence_top_of_the_other_spin_eV": "over 3"}, "structure": {"cell": {"a": 11.819, "c": 11.818}, "sites": [["Rb", "6c", 0, 0, 0.336], ["Pa", "3a", 0, 0, 0], ["I", "18f", 0.0075, 0.3881, 0.7874], ["O", "18f", 0.0385, 0.1642, 0.1199], ["O", "18f", 0.0414, 0.5827, 0.3493], ["O", "18f", 0.0738, 0.554, 0.12]], "relaxed_in": "r²SCAN", "starting_structure": "a guess, made by putting other elements into another crystal's structure, and relaxing or resizing it with learned potentials"}, "ground_state": {"method": "r²SCAN", "program": "dft", "energy_above_hull_meV_per_atom": 29, "magnetic_order": "ferromagnetic", "kind_of_order_is_decided_in_this_method": false}, "notes_on_the_results": {"notes": ["Spin–orbit coupling, which is left out, takes much of r²SCAN's gap, so the real masses may be far from these, and even several times lighter.", "Holes, whose edge lies at Γ: 350 mₑ in the ab plane and 460 along c, with a harmonic mean of 380. Their density-of-states mass, that of one band with both spins which would hold as many carriers as all their valleys do, is 15.4 mₑ. At the edge's own wavevector, the next band of its spin lies 3.44 eV lower. Among the states within 0.1 eV of the edge, that vertical distance is no smaller. The other spin's edge lies about 3.42 eV lower.", "The gap of these bands, 0.43 eV, is well under HSE06's, 1.88, so their edges may be other states than the real ones, or have other shapes.", "The remaining notes are on the crystal's structure and ground state.", "The ground state's moments on protactinium are the spins alone, without the orbital moments that spin–orbit coupling brings. The real moments on protactinium, and their order, may be quite different, or they may vanish.", "The magnetic order is undecided, since the lowest states are too close to rank with confidence. The spins lie 7.9 Å or more apart and hardly couple, so they would be paramagnetic at all but the lowest temperatures."]}, "run_times": {"this_property": ["r²SCAN single point with band energies, 5 runs (27 atoms, 100 k-points, spin-polarised): from 46 s (bands at 26 k-points) to 4.0 min (bands at 320 k-points) on 16 vCPUs (Intel Xeon), summing to 10 min.", "BoltzTraP2, band interpolation and Boltzmann transport (27 atoms, 7 bands, 153 irreducible k-points): 5 s on 4 vCPUs (AMD EPYC).", "Together these used 2.8 vCPU-hours."]}}